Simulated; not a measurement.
{"formula": "Ba2Zn4In3Ga", "space_group": "P-4m2", "property": "electric field gradients and quadrupole couplings", "method": {"name": "r²SCAN", "program": "dft", "known_error": "In our tests on 74 crystals, 83 quadrupole couplings of various elements lay typically 10% from the measured ones, and within 25% four times in five, though small ones can be far off."}, "notes": ["The gradients are for atoms at rest. Vzz is the tensor's principal value of largest size. A coupling is the size of eQVzz/h, for the isotope's tabulated quadrupole moment Q (Stone, IAEA, INDC(NDS)-0833, 2021). A site's number counts its element's sites in the structure's order.", "Spin–orbit coupling is left out, which can move the gradients at and beside In. In our tests it moved some heavy elements' by next to nothing, and Bi's in Bi₂Se₃ by over half."], "caution": "Some of these results are doubtful; see the notes after them.", "structure": {"cell": {"a": 4.65, "c": 11.437}, "sites": [["Ba", "2g", 0, 0.5, 0.2505], ["Zn", "1a", 0, 0, 0], ["Zn", "1b", 0.5, 0.5, 0], ["Zn", "2g", 0, 0.5, 0.6291], ["In", "1c", 0.5, 0.5, 0.5], ["In", "2g", 0, 0.5, 0.8717], ["Ga", "1d", 0, 0, 0.5]], "relaxed_in": "r²SCAN", "starting_structure": "a calculated one from the Alexandria database"}, "values": {"sites": {"Ba": {"Vzz_1e21_V_per_m2": 3.45, "asymmetry": 0.16, "isotope": "137Ba", "quadrupole_coupling_size_MHz": 19.7, "highest_NQR_line_MHz": 9.88}, "Zn1": {"Vzz_1e21_V_per_m2": -2.33, "asymmetry": 0.0, "isotope": "67Zn", "quadrupole_coupling_size_MHz": 6.87, "highest_NQR_line_MHz": 2.06}, "Zn2": {"Vzz_1e21_V_per_m2": -2.26, "asymmetry": 0.0, "isotope": "67Zn", "quadrupole_coupling_size_MHz": 6.66, "highest_NQR_line_MHz": 2.0}, "Zn3": {"Vzz_1e21_V_per_m2": -0.58, "asymmetry": 0.89, "isotope": "67Zn", "quadrupole_coupling_size_MHz": 1.71, "highest_NQR_line_MHz": 0.46}, "In1": {"Vzz_1e21_V_per_m2": -9.41, "asymmetry": 0.0, "isotope": "115In", "quadrupole_coupling_size_MHz": 176, "highest_NQR_line_MHz": 29.3}, "In2": {"Vzz_1e21_V_per_m2": 1.91, "asymmetry": 0.02, "isotope": "115In", "quadrupole_coupling_size_MHz": 35.7, "highest_NQR_line_MHz": 5.94}, "Ga": {"Vzz_1e21_V_per_m2": -4.83, "asymmetry": 0.0, "Vzz_axis": "along c", "isotope": "69Ga", "quadrupole_coupling_size_MHz": 20.0, "highest_NQR_line_MHz": 9.99}}}, "ground_state": {"method": "r²SCAN", "program": "dft", "energy_above_hull_meV_per_atom": 72, "magnetic_order": "none"}, "notes_on_the_results": {"notes": ["By Löwdin's projections, Ga's p orbital along the axis of Vzz holds 0.95 electrons, and the two across it 0.75 each on average. These counts move charge from anions to cations, so they compare only between sites with like neighbours, and to about 0.03 electron. In our tests an imbalance of under 0.2 electron followed the gradient poorly.", "At Ba, Zn1, Zn2, Zn3, In1 and In2, a coarser mesh of k-points may change the gradient by up to a quarter, or by 0.04 × 10²¹ V/m² where it is small.", "Where the asymmetry is near 1, Vzz's sign and axis say little."]}, "run_times": {"this_property": ["r²SCAN single point with electric field gradients, 2 runs (10 atoms): 17 s (768 k-points) and 34 s (1,620 k-points) on 16 vCPUs (AMD EPYC).", "r²SCAN single point (10 atoms, 384 k-points): 40 s on 4 vCPUs (AMD EPYC).", "Together these used 16 vCPU-minutes."]}}